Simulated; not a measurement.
{"material": "Fm-3m ScAs(100) on I4/mmm MoSi₂(001)", "family": "joints between two conductors", "design": {"substrate": "MoSi2", "film": "ScAs", "fit": 1}, "method": "One abrupt interface between two stoichiometric slabs in vacuum, at 0 K, with the film strained to the substrate. Indices are on the axes of each space group's standard setting. Each crystal was relaxed beforehand in r²SCAN+rVV10 in VASP. The learned potential PET-MAD ranked its faces and endings, and with D3 chose the arrangement, and but for magnetic metals and some other magnets set the film's thinning and inner displacements and each slab's far face, which DFT holds as they are. r²SCAN+rVV10 in our DFT code (PAW, 480 eV, dipole correction) relaxed up to 6 Å on each side of the interface, and the same atoms of each slab alone, for up to three pairs of endings. The values are those of the pair with the highest work of separation less the cost of its two cuts, which is the potential's less what the bare slabs gain in DFT.", "check_against_measurements": {"summary": "The works were compared with published values for 30 pairs. The 6 pairs of solid elements, whose values rest on estimated surface energies, were 0.27 J/m² off (root mean square), but the 24 of a metal on a carbide, nitride or boride, mostly measured as liquid drops and then raised by 28% (the median by which the solid metals' calculated surface energies exceed their liquids' measured surface tensions), were 1.3 J/m² too high on average, and their differences hardly beat predicting none (1.15 against 1.26 J/m²). The work functions of 41 faces, nearly all of elements, were 0.31 eV off, and 0.11 eV too low on average. Works between other compounds, and the distance, are unchecked. About a fifth of the library was added after this comparison: most of its magnets, ordered alloys and semimetals, every crystal of over 24 atoms, and those with Pr, Nd or a noble gas.", "properties": {"work of separation": {"bar": "missed, with an error in a change of 1.18 J/m², against a bar of 0.45 and 1.44 for predicting no change", "least_change_taken_as_resolved": "1.45 J/m²"}, "contact potential": {"bar": "missed, with an error in a change of 0.41 eV, against a bar of 0.30 and 0.82 for predicting no change", "least_change_taken_as_resolved": "0.45 eV"}}}, "warnings": ["Nothing tests how far the two crystals would react in time, or whether this interface could be grown. Other faces, endings or oxygen contents can give very different values."], "caution": "Some of these results are doubtful; see the notes after them.", "substrate": {"formula": "MoSi2", "space_group": "I4/mmm", "lattice_lengths_A": [3.198, 3.198, 7.817], "face": "(001)", "cells_in_the_ending": 1, "outer_planes_before_relaxing": "Si, Mo at 1.3 Å, Si at 2.6 Å", "on_the_relaxed_bare_face": "each element's outermost atom lies at a depth of 0.0 Å for Si and 1.2 Å for Mo", "bare_work_function_eV": 4.6}, "film": {"formula": "ScAs", "space_group": "Fm-3m", "lattice_lengths_A": [5.47, 5.47, 5.47], "face": "(100)", "cells_in_the_ending": 1, "outer_planes_before_relaxing": "ScAs, ScAs at 2.7 Å", "on_the_relaxed_bare_face": "each element's outermost atom lies at a depth of 0.0 Å for As and 0.2 Å for Sc", "note": "The lattice lengths are the unstrained crystal's, and the bare levels the strained film's.", "bare_work_function_eV": 4.34}, "fit": "9 cells of ScAs(100) on 13 of MoSi₂(001), with [01-1] along [320], in 132.9 Å² and 207 atoms; the film is strained by −0.6% and −0.6% in the plane and +0.5% along its normal", "values": {"work_of_separation_J_per_m2": 1.46, "shortest_distance_across_A": 2.39, "contact_potential_eV": -0.26}, "standard_errors": {}, "definitions": {"work_of_separation_J_per_m2": "The energy to part the interface into two relaxed slabs, with the film still strained.", "shortest_distance_across_A": "The shortest distance between an atom of the substrate and one of the film.", "contact_potential_eV": "The film's work function less the substrate's, on the bare faces that join."}, "search": ["the learned potential PET-MAD, with D3's dispersion, relaxed 32 placings, and has a work of separation of 1.49 J/m² for this one", "MoSi₂ ends, before relaxing and in one cell of its face, in Si, Mo at 1.3 Å, Si at 2.6 Å", "ScAs ends, before relaxing and in one cell of its face, in ScAs, ScAs at 2.7 Å"], "other_endings": [], "bonding": "shortest distance across 2.39 Å (As–Si, the film's atom first); contacts within 1.17 times their covalent radii and 0.7 Å of both atoms' shortest: As–Si 6.8 per nm² at 2.39–2.68 Å, Sc–Si 12.0 per nm² at 2.68–3.18 Å, Sc–Mo 0.8 per nm² at 3.39 Å", "structure": {"cell_A": [[-9.594, -6.396, 0.0], [6.396, -9.594, 0.0], [0.0, 0.0, 38.4]], "symbols": "Si Mo Si Si Mo Si Si Mo Si Si Mo Si Si Mo Si Si Mo Si Si Mo Si Si Mo Si Si Mo Si Si Mo Si Si Mo Si Si Mo Si Si Mo Si Si Mo Si Si Mo Si Si Mo Si Si Mo Si Si Mo Si Si Mo Si Si Mo Si Si Mo Si Si Mo Si Si Mo Si Si Mo Si Si Mo Si Si Mo Si Si Mo Si Si Mo Si Si Mo Si Si Mo Si Si Mo Si Si Mo Si Si Mo Si Si Mo Si Si Mo Si Si Mo Si Si Mo Si Si Mo Si Si Mo Si Sc As Sc As Sc As Sc As Sc As Sc As Sc As Sc As Sc As Sc As Sc As Sc As Sc As Sc As Sc As Sc As Sc As Sc As Sc As Sc As Sc As Sc As Sc As Sc As Sc As Sc As Sc As Sc As Sc As Sc As Sc As Sc As Sc As Sc As Sc As Sc As Sc As Sc As Sc As Sc As Sc As Sc As Sc As Sc As Sc As", "substrate_atoms": 117, "positions_from_the_learned_potential_A": [[-4.79, -8.0, 7.44], [-6.4, -9.6, 8.68], [-4.8, -8.0, 9.93], [-3.2, -6.4, 11.23], [-4.8, -7.99, 12.51], [-6.4, -9.59, 13.8], [-4.78, -8.01, 15.09], [-6.42, -9.57, 16.36], [-4.69, -7.97, 17.57], [-4.79, -4.8, 7.44], [-6.4, -6.4, 8.68], [-4.8, -4.8, 9.93], [-3.2, -3.2, 11.23], [-4.8, -4.8, 12.51], [-6.4, -6.4, 13.78], [-4.8, -4.8, 15.05], [-6.37, -6.41, 16.3], [-4.8, -4.8, 17.59], [-1.6, -11.2, 7.44], [-3.2, -12.79, 8.68], [-1.6, -11.19, 9.93], [-0.0, -9.59, 11.23], [-1.6, -11.19, 12.51], [-3.2, -12.79, 13.8], [-1.58, -11.18, 15.09], [-3.17, -12.77, 16.35], [-1.41, -11.16, 17.66], [-1.6, -8.0, 7.44], [-3.2, -9.6, 8.68], [-1.6, -8.0, 9.93], [-0.0, -6.4, 11.23], [-1.6, -7.99, 12.51], [-3.2, -9.6, 13.8], [-1.62, -8.0, 15.09], [-3.21, -9.65, 16.37], [-1.8, -8.02, 17.66], [-1.6, -4.8, 7.44], [-3.2, -6.4, 8.68], [-1.6, -4.8, 9.93], [-0.0, -3.2, 11.23], [-1.6, -4.8, 12.51], [-3.19, -6.39, 13.78], [-1.59, -4.78, 15.09], [-3.18, -6.37, 16.3], [-1.61, -4.68, 17.57], [-1.6, -1.6, 7.44], [-3.2, -3.2, 8.68], [-1.6, -1.6, 9.93], [6.4, -9.59, 11.23], [-1.6, -1.6, 12.51], [-3.2, -3.19, 13.78], [-1.59, -1.62, 15.09], [-3.23, -3.18, 16.31], [-1.57, -1.79, 17.66], [1.6, -11.2, 7.44], [-0.0, -12.79, 8.68], [1.6, -11.19, 9.93], [3.2, -9.59, 11.23], [1.6, -11.19, 12.51], [-0.0, -12.79, 13.78], [1.58, -11.18, 15.09], [-0.02, -12.82, 16.3], [1.49, -11.2, 17.56], [1.6, -8.0, 7.44], [-0.0, -9.6, 8.68], [1.6, -8.0, 9.93], [3.2, -6.4, 11.23], [1.6, -7.99, 12.51], [0.0, -9.58, 13.8], [1.61, -8.0, 15.11], [0.0, -9.54, 16.37], [1.68, -8.05, 17.65], [1.6, -4.8, 7.44], [-0.0, -6.4, 8.68], [1.6, -4.8, 9.93], [-6.4, -9.59, 11.23], [1.6, -4.8, 12.51], [-0.0, -6.4, 13.8], [1.6, -4.81, 15.11], [-0.03, -6.42, 16.36], [1.55, -4.88, 17.65], [-7.99, -8.0, 7.44], [-0.0, -3.2, 8.68], [-7.99, -8.0, 9.93], [-6.4, -6.4, 11.23], [-7.99, -7.99, 12.51], [0.01, -3.2, 13.79], [-8.0, -7.98, 15.09], [0.05, -3.2, 16.37], [-8.02, -7.81, 17.66], [-1.6, -14.39, 7.44], [-0.0, -0.0, 8.68], [-1.6, -14.39, 9.93], [-0.0, -12.79, 11.23], [-1.6, -14.39, 12.51], [6.39, -9.59, 13.79], [-1.61, -14.41, 15.09], [6.34, -9.59, 16.37], [-1.58, -14.5, 17.57], [4.8, -8.0, 7.44], [3.2, -9.6, 8.68], [4.8, -8.0, 9.93], [-3.2, -12.79, 11.23], [4.8, -7.99, 12.51], [3.2, -9.6, 13.8], [4.8, -7.98, 15.11], [3.22, -9.62, 16.36], [4.86, -7.9, 17.65], [-4.79, -11.2, 7.44], [3.2, -6.4, 8.68], [-4.8, -11.19, 9.93], [-3.2, -9.59, 11.23], [-4.8, -11.19, 12.51], [3.2, -6.4, 13.8], [-4.81, -11.19, 15.11], [3.2, -6.4, 16.46], [-4.89, -11.15, 17.65], [1.05, -3.21, 30.78], [-1.61, -2.68, 30.96], [-1.61, -2.68, 28.16], [1.05, -3.21, 28.14], [1.05, -3.21, 25.41], [-1.62, -2.68, 25.41], [-1.61, -2.64, 22.71], [1.05, -3.23, 22.66], [1.07, -3.23, 19.93], [-1.59, -2.65, 20.0], [-2.15, -5.34, 30.78], [-4.81, -4.81, 30.96], [-4.81, -4.81, 28.16], [-2.15, -5.34, 28.14], [-2.15, -5.34, 25.41], [-4.81, -4.81, 25.41], [-4.81, -4.81, 22.72], [-2.13, -5.32, 22.69], [-2.16, -5.39, 20.04], [-4.82, -4.81, 19.97], [-5.35, -7.47, 30.78], [-8.01, -6.94, 30.96], [-8.01, -6.94, 28.16], [-5.35, -7.47, 28.14], [-5.35, -7.48, 25.41], [-8.01, -6.94, 25.41], [-8.02, -6.98, 22.71], [-5.33, -7.49, 22.7], [-5.4, -7.47, 20.05], [-8.05, -6.97, 20.0], [5.31, -9.6, 30.78], [2.65, -9.07, 30.96], [2.65, -9.07, 28.16], [5.31, -9.61, 28.14], [5.31, -9.61, 25.41], [2.65, -9.07, 25.41], [2.65, -9.04, 22.68], [5.31, -9.59, 22.66], [5.29, -9.59, 19.93], [2.64, -9.09, 19.86], [2.12, -11.73, 30.78], [-0.55, -11.2, 30.96], [-0.55, -11.2, 28.16], [2.11, -11.74, 28.14], [2.12, -11.74, 25.41], [-0.55, -11.21, 25.41], [-0.59, -11.2, 22.71], [2.09, -11.72, 22.7], [2.16, -11.75, 20.05], [-0.58, -11.18, 20.0], [-1.08, -13.87, 30.78], [-3.75, -13.33, 30.96], [-3.75, -13.34, 28.16], [-1.08, -13.87, 28.14], [-1.08, -13.87, 25.41], [-3.75, -13.34, 25.41], [-3.78, -13.34, 22.68], [-1.1, -13.89, 22.7], [-1.08, -13.82, 20.06], [-3.73, -13.35, 19.87], [3.18, -6.4, 30.78], [0.52, -5.87, 30.96], [0.52, -5.87, 28.16], [3.18, -6.41, 28.14], [3.18, -6.41, 25.41], [0.52, -5.88, 25.41], [0.54, -5.87, 22.68], [3.18, -6.41, 22.62], [3.18, -6.4, 19.81], [0.5, -5.86, 19.86], [-0.02, -8.54, 30.78], [-2.68, -8.01, 30.96], [-2.68, -8.01, 28.16], [-0.02, -8.54, 28.14], [-0.02, -8.54, 25.41], [-2.68, -8.01, 25.41], [-2.64, -8.01, 22.71], [0.0, -8.54, 22.66], [0.0, -8.52, 19.93], [-2.66, -8.04, 20.0], [-3.21, -10.67, 30.78], [-5.88, -10.14, 30.96], [-5.88, -10.14, 28.16], [-3.21, -10.67, 28.14], [-3.21, -10.67, 25.41], [-5.88, -10.14, 25.41], [-5.87, -10.16, 22.68], [-3.23, -10.67, 22.66], [-3.24, -10.7, 19.93], [-5.87, -10.12, 19.87]], "relaxed_positions_A": [[-4.79, -8.0, 7.44], [-6.4, -9.6, 8.68], [-4.8, -8.0, 9.93], [-3.2, -6.4, 11.23], [-4.8, -7.99, 12.51], [-6.4, -9.6, 13.81], [-4.79, -8.0, 15.11], [-6.42, -9.58, 16.35], [-4.71, -8.01, 17.62], [-4.79, -4.8, 7.44], [-6.4, -6.4, 8.68], [-4.8, -4.8, 9.93], [-3.2, -3.2, 11.23], [-4.8, -4.8, 12.51], [-6.39, -6.4, 13.8], [-4.8, -4.8, 15.08], [-6.37, -6.41, 16.36], [-4.8, -4.8, 17.66], [-1.6, -11.2, 7.44], [-3.2, -12.79, 8.68], [-1.6, -11.19, 9.93], [-0.0, -9.59, 11.23], [-1.6, -11.19, 12.51], [-3.2, -12.79, 13.81], [-1.58, -11.18, 15.11], [-3.18, -12.77, 16.35], [-1.43, -11.16, 17.68], [-1.6, -8.0, 7.44], [-3.2, -9.6, 8.68], [-1.6, -8.0, 9.93], [-0.0, -6.4, 11.23], [-1.6, -7.99, 12.51], [-3.2, -9.6, 13.81], [-1.62, -8.0, 15.11], [-3.19, -9.67, 16.43], [-1.77, -8.04, 17.68], [-1.6, -4.8, 7.44], [-3.2, -6.4, 8.68], [-1.6, -4.8, 9.93], [-0.0, -3.2, 11.23], [-1.6, -4.8, 12.51], [-3.19, -6.39, 13.8], [-1.59, -4.79, 15.12], [-3.18, -6.37, 16.36], [-1.58, -4.72, 17.62], [-1.6, -1.6, 7.44], [-3.2, -3.2, 8.68], [-1.6, -1.6, 9.93], [6.4, -9.59, 11.23], [-1.6, -1.6, 12.51], [-3.2, -3.19, 13.8], [-1.59, -1.62, 15.11], [-3.22, -3.18, 16.36], [-1.56, -1.77, 17.68], [1.6, -11.2, 7.44], [-0.0, -12.79, 8.68], [1.6, -11.19, 9.93], [3.2, -9.59, 11.23], [1.6, -11.19, 12.51], [-0.0, -12.79, 13.8], [1.6, -11.18, 15.12], [-0.01, -12.82, 16.35], [1.52, -11.17, 17.62], [1.6, -8.0, 7.44], [-0.0, -9.6, 8.68], [1.6, -8.0, 9.93], [3.2, -6.4, 11.23], [1.6, -7.99, 12.51], [0.0, -9.58, 13.81], [1.62, -8.0, 15.13], [-0.01, -9.52, 16.44], [1.69, -8.05, 17.69], [1.6, -4.8, 7.44], [-0.0, -6.4, 8.68], [1.6, -4.8, 9.93], [-6.4, -9.59, 11.23], [1.6, -4.8, 12.51], [0.0, -6.4, 13.81], [1.6, -4.81, 15.13], [-0.01, -6.42, 16.35], [1.54, -4.89, 17.69], [-7.99, -8.0, 7.44], [-0.0, -3.2, 8.68], [-7.99, -8.0, 9.93], [-6.4, -6.4, 11.23], [-7.99, -7.99, 12.51], [0.01, -3.2, 13.81], [-8.0, -7.97, 15.11], [0.07, -3.19, 16.43], [-8.04, -7.83, 17.69], [-1.6, -14.39, 7.44], [-0.0, -0.0, 8.68], [-1.6, -14.39, 9.93], [-0.0, -12.79, 11.23], [-1.6, -14.39, 12.51], [6.39, -9.59, 13.81], [-1.61, -14.4, 15.11], [6.32, -9.6, 16.43], [-1.62, -14.47, 17.62], [4.8, -8.0, 7.44], [3.2, -9.6, 8.68], [4.8, -8.0, 9.93], [-3.2, -12.79, 11.23], [4.8, -7.99, 12.51], [3.2, -9.59, 13.81], [4.8, -7.98, 15.13], [3.22, -9.61, 16.36], [4.86, -7.89, 17.69], [-4.79, -11.2, 7.44], [3.2, -6.4, 8.68], [-4.8, -11.19, 9.93], [-3.2, -9.59, 11.23], [-4.8, -11.19, 12.51], [3.2, -6.4, 13.8], [-4.81, -11.19, 15.13], [3.2, -6.4, 16.55], [-4.9, -11.14, 17.69], [1.05, -3.21, 30.88], [-1.62, -2.67, 31.06], [-1.62, -2.68, 28.25], [1.05, -3.21, 28.23], [1.05, -3.21, 25.51], [-1.62, -2.68, 25.51], [-1.61, -2.65, 22.79], [1.05, -3.22, 22.76], [1.06, -3.23, 20.05], [-1.6, -2.66, 20.03], [-2.15, -5.34, 30.88], [-4.81, -4.81, 31.06], [-4.81, -4.81, 28.25], [-2.15, -5.34, 28.23], [-2.15, -5.34, 25.51], [-4.81, -4.81, 25.51], [-4.81, -4.81, 22.82], [-2.14, -5.33, 22.8], [-2.15, -5.36, 20.16], [-4.81, -4.81, 20.04], [-5.35, -7.47, 30.88], [-8.01, -6.94, 31.06], [-8.01, -6.94, 28.25], [-5.35, -7.47, 28.23], [-5.35, -7.48, 25.51], [-8.01, -6.94, 25.51], [-8.02, -6.97, 22.79], [-5.33, -7.49, 22.8], [-5.37, -7.48, 20.17], [-8.03, -6.96, 20.04], [5.31, -9.6, 30.88], [2.65, -9.07, 31.06], [2.65, -9.07, 28.25], [5.31, -9.61, 28.23], [5.31, -9.61, 25.51], [2.65, -9.07, 25.51], [2.64, -9.05, 22.77], [5.31, -9.6, 22.77], [5.31, -9.58, 20.06], [2.65, -9.09, 19.95], [2.11, -11.73, 30.88], [-0.55, -11.2, 31.06], [-0.55, -11.2, 28.25], [2.11, -11.74, 28.23], [2.11, -11.74, 25.51], [-0.55, -11.21, 25.51], [-0.58, -11.2, 22.79], [2.1, -11.73, 22.8], [2.13, -11.74, 20.17], [-0.57, -11.19, 20.03], [-1.08, -13.86, 30.88], [-3.75, -13.33, 31.06], [-3.75, -13.34, 28.25], [-1.08, -13.87, 28.23], [-1.08, -13.87, 25.51], [-3.75, -13.34, 25.51], [-3.78, -13.34, 22.77], [-1.1, -13.89, 22.81], [-1.08, -13.85, 20.18], [-3.73, -13.33, 19.95], [3.18, -6.4, 30.88], [0.52, -5.87, 31.06], [0.52, -5.87, 28.25], [3.18, -6.41, 28.23], [3.18, -6.41, 25.51], [0.52, -5.88, 25.51], [0.54, -5.87, 22.77], [3.18, -6.41, 22.73], [3.18, -6.4, 19.94], [0.49, -5.88, 19.95], [-0.02, -8.53, 30.88], [-2.68, -8.0, 31.06], [-2.68, -8.01, 28.25], [-0.02, -8.54, 28.23], [-0.02, -8.54, 25.51], [-2.68, -8.01, 25.51], [-2.66, -8.02, 22.79], [-0.01, -8.54, 22.77], [0.01, -8.53, 20.05], [-2.66, -8.02, 20.04], [-3.22, -10.67, 30.88], [-5.88, -10.14, 31.06], [-5.88, -10.14, 28.25], [-3.22, -10.67, 28.23], [-3.22, -10.67, 25.51], [-5.88, -10.14, 25.51], [-5.87, -10.17, 22.77], [-3.23, -10.68, 22.77], [-3.24, -10.68, 20.06], [-5.88, -10.12, 19.95]], "largest_force_eV_per_A": 0.069}, "notes_on_the_results": {"warnings": ["ScAs has few states at its Fermi level, which its faces, strain or doping can therefore move, and it's calculated without spin–orbit coupling."]}, "run_times": ["structure search with the learned potential PET-MAD and D3 (207 atoms): 257 s on 16 vCPUs (AMD EPYC).", "r²SCAN+rVV10 relaxation of a slab in our DFT code, 3 runs (90 to 207 atoms): 113 to 635 s each on 16 vCPUs (AMD EPYC).", "r²SCAN+rVV10 single point of a slab in our DFT code (207 atoms): 378 s on 60 vCPUs (Intel Xeon).", "r²SCAN+rVV10 single point of a slab in our DFT code, 2 runs (90 to 117 atoms): 67 to 190 s each on 16 vCPUs (AMD EPYC, Intel Xeon)."]}